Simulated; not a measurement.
{"formula": "Sr4AsNTe", "space_group": "Cmcm", "property": "Seebeck coefficient against doping and temperature", "of": {"carriers": "holes"}, "method": {"name": "Boltzmann equation at a constant relaxation time, on r²SCAN's bands with spin–orbit coupling and without rVV10", "program": "The DFT code and BoltzTraP2 26.3.1", "known_error": "In our tests on 18 doped crystals with gaps under 1 eV in r²SCAN, it missed 76 measured coefficients by 24 μV/K in the median, and nine in ten by under 100. Our checks add no k-points between the lines that a note describes, so a value can occasionally be off by several times what they show, above all where many bands cross near an edge, as in a supercell."}, "notes": ["Each mass is that of one parabolic band with as many holes and the same conductivity or Seebeck coefficient. Those are of the holes alone, and count the undoped crystal's own among them.", "The values without an axis are for grains of all orientations side by side.", "While one sign of carrier conducts, the coefficient depends on how the relaxation time changes with energy, and not on its length. The second set of values has scattering in proportion to the density of states, which in doped crystals missed measurements by more, nearly always falling short, and sometimes had the wrong sign.", "The highest power factor is sought among the dopings of 10¹⁷ to 10²¹ per cm³ that give the coefficient the carriers' own sign, and leave the Fermi level within 0.5 eV of the gap.", "Doping only moves the Fermi level in the static crystal's bands, which is crude at 10²¹ per cm³. Phonon drag and polarons are left out, and whether the crystal can be so doped or so heated isn't calculated.", "The remaining notes are on the crystal's structure and ground state.", "Without spin–orbit coupling, a narrow gap in r²SCAN+rVV10 of a compound of Sb, Te, Hg or Tl can be too wide as well as too narrow."], "caution": "Some of these results are doubtful; see the notes after them.", "values": {"net_doping_per_cm3": [1e+18, 1e+19, 1e+20, 1e+21], "seebeck_coefficient_microvolt_per_K": {"300 K": [498, 305, 140, 39], "600 K": [599, 412, 224, 79], "900 K": [120, 447, 278, 112]}, "seebeck_coefficient_with_scattering_by_density_of_states_microvolt_per_K": {"300 K": [410, 222, 78, 20], "600 K": [485, 331, 154, 45], "900 K": [-290, 293, 208, 67]}, "seebeck_coefficient_by_axis_microvolt_per_K": {"a": {"300 K": [496, 304, 143, 39], "600 K": [603, 415, 228, 80], "900 K": [146, 453, 281, 113]}, "b": {"300 K": [468, 274, 100, -2], "600 K": [533, 352, 161, 36], "900 K": [-154, 357, 216, 105]}, "c": {"300 K": [508, 314, 145, 40], "600 K": [607, 418, 230, 80], "900 K": [152, 454, 281, 111]}}, "conductivity_over_relaxation_time_1e18_per_ohm_m_s": {"300 K": [0.046, 0.46, 4.3, 32], "600 K": [0.041, 0.4, 3.9, 31], "900 K": [0.1, 0.37, 3.5, 30]}, "conductivity_over_relaxation_time_by_axis_1e18_per_ohm_m_s": {"a": {"300 K": [0.062, 0.62, 5.8, 46], "600 K": [0.056, 0.55, 5.4, 45], "900 K": [0.14, 0.52, 5.0, 43]}, "b": {"300 K": [0.016, 0.15, 1.2, 2.5], "600 K": [0.0099, 0.096, 0.81, 2.5], "900 K": [0.03, 0.068, 0.57, 2.8]}, "c": {"300 K": [0.06, 0.6, 5.9, 48], "600 K": [0.057, 0.56, 5.5, 46], "900 K": [0.14, 0.53, 5.1, 44]}}, "undoped_seebeck_coefficient_microvolt_per_K": {"300 K": -298, "600 K": -157, "900 K": -108}, "undoped_seebeck_coefficient_with_scattering_by_density_of_states_microvolt_per_K": {"300 K": -882, "600 K": -510, "900 K": -364}, "undoped_seebeck_coefficient_by_axis_microvolt_per_K": {"a": {"300 K": -270, "600 K": -133, "900 K": -85}, "b": {"300 K": -410, "600 K": -354, "900 K": -314}, "c": {"300 K": -294, "600 K": -127, "900 K": -79}}, "undoped_conductivity_over_relaxation_time_1e18_per_ohm_m_s": {"300 K": 3.4e-06, "600 K": 0.0067, "900 K": 0.11}, "undoped_conductivity_over_relaxation_time_by_axis_1e18_per_ohm_m_s": {"a": {"300 K": 4.5e-06, "600 K": 0.0088, "900 K": 0.14}, "b": {"300 K": 1.3e-06, "600 K": 0.0024, "900 K": 0.037}, "c": {"300 K": 4.4e-06, "600 K": 0.0089, "900 K": 0.15}}, "undoped_carriers_of_each_sign_per_cm3": {"300 K": 27000000000000.0, "600 K": 5.8e+16, "900 K": 1e+18}, "fermi_level_below_the_valence_band_top_eV": {"300 K": [-0.07, -0.01, 0.07, 0.27], "600 K": [-0.22, -0.1, 0.03, 0.26], "900 K": [-0.36, -0.22, -0.03, 0.24]}, "conductivity_mass_in_electron_masses": {"300 K": [0.61, 0.62, 0.65, 0.87], "600 K": [0.7, 0.7, 0.72, 0.9], "900 K": [0.77, 0.78, 0.79, 0.94]}, "seebeck_mass_in_electron_masses": {"300 K": [1.0, 1.1, 1.2, 1.3], "600 K": [1.2, 1.2, 1.3, 1.4], "900 K": [1.3, 1.3, 1.3, 1.4]}, "highest_power_factor_over_relaxation_time_1e10_W_per_m_K2_s": {"300 K": 8.7, "600 K": 24, "900 K": 40}, "doping_at_that_power_factor_per_cm3": {"300 K": 2e+20, "600 K": 3e+20, "900 K": 6e+20}, "seebeck_coefficient_at_that_power_factor_microvolt_per_K": {"300 K": 102, "600 K": 141, "900 K": 148}, "gap_of_these_bands_eV": 0.67}, "structure": {"cell": {"a": 7.087, "b": 16.415, "c": 7.089}, "sites": [["Sr", "4c", 0, 0.0802, 0.25], ["Sr", "4c", 0, 0.4059, 0.25], ["Sr", "8d", 0.25, 0.25, 0], ["As", "4c", 0, 0.8861, 0.25], ["N", "4c", 0, 0.2529, 0.25], ["Te", "4c", 0, 0.6067, 0.25]], "relaxed_in": "r²SCAN+rVV10", "starting_structure": "a calculated one from the Alexandria database"}, "ground_state": {"method": "r²SCAN+rVV10", "program": "dft", "energy_above_hull_meV_per_atom": 13, "magnetic_order": "none"}, "notes_on_the_results": {"notes": ["The undoped crystal's own electrons and holes change the coefficient by 10 μV/K or more up to 10¹⁹ per cm³ at 900 K, and the second set's often at heavier doping and lower temperature too. Those values hang on the gap, and on giving electrons and holes the same relaxation time. r²SCAN usually makes a gap too narrow. HSE06 gives these bands a gap of 1.13 eV.", "The bands have a gap of 0.67 eV, against a gap of 0.67 eV without spin–orbit coupling.", "Within 0.3 eV of their top, the valence bands have maxima at Γ (one valley) and at Γ (one valley, 0.02 eV lower).", "The sums count the calculated bands' states within 1.2 eV of the band edges, with BoltzTraP2's limit on the Fermi function's argument (fd._FD_XMAX) set to 60. For the second set, our script finds the mean squared velocity at each energy in bins of 0.005 meV, on up to eight randomly shifted k-meshes.", "BoltzTraP2 interpolated the bands from 242 k-points that symmetry leaves distinct, and misses further points near the edges by about 1 meV. The crystal's lattice planes lie up to 8.2 Å apart, so each k-point near a band edge was put on a line of 16 across the zone, at right angles to those planes. As a check, the sums were repeated with lines of half as many, and with a Fourier series that is smoother from one line to the next, each time with other random shifts. That changes the given tables of Seebeck coefficients and conductivities by 3% or less, with a coefficient's size taken as at least 86 μV/K and at most 500.", "The undoped values hang on the gap, and the coefficient above all on the assumption that electrons and holes have the same relaxation time. At 300 and 600 K they hold only for a perfect crystal, since a real one's defects can outnumber so few carriers."]}, "run_times": {"this_property": ["r²SCAN single point, 2 runs (14 atoms): 10 s (36 k-points) and 21 s (120 k-points) on 4 vCPUs (AMD EPYC).", "r²SCAN single point with band energies (14 atoms, 75 k-points, bands at 62 k-points): 12 s on 16 vCPUs (AMD EPYC).", "r²SCAN single point with band energies (14 atoms, 75 k-points, bands at 8 k-points): 20 s on 4 vCPUs (AMD EPYC).", "r²SCAN+SOC single point with band energies, 3 runs (14 atoms, 48 k-points): from 24 s (bands at 27 k-points) to 52 s (bands at 72 k-points) on 16 vCPUs (AMD EPYC), summing to 2.0 min.", "r²SCAN+SOC single point with band energies (14 atoms, 48 k-points, bands at 118 k-points): 2.6 min on 16 vCPUs (Intel Xeon).", "BoltzTraP2, band interpolation and Boltzmann transport, 3 runs (14 atoms, 9 bands): from 7 s (178 irreducible k-points) to 10 s (242 irreducible k-points) on 4 vCPUs (AMD EPYC), summing to 25 s.", "BoltzTraP2, band interpolation and search for valleys (14 atoms, 9 bands, 130 irreducible k-points): 3 s on 4 vCPUs (Intel Xeon).", "Together these used 82 vCPU-minutes."]}}